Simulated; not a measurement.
{"formula": "NiNpMoO6", "space_group": "P-31c", "property": "orbital make-up of the electronic states", "method": {"name": "r²SCAN+U (U = 2.4 eV on Ni, 1 eV on Np and 2.7 eV on Mo), with Löwdin's projections of the states", "program": "dft", "known_error": "We haven't tested it with a U on an f shell, and without a U another choice of orbitals often changes a share by 10 to 60% of itself, and typically moves a centre by 0.1 eV, or by 0.3 for an early metal's d and 0.7 for a metal's p."}, "notes": ["The DFT code projects the states on free atoms' orbitals, made orthogonal by Löwdin's method, and our own script averages over energy, so counts and shares are approximate.", "A shell's centre is the mean energy of the middle 80% of its filled states, over all its element's atoms, and its marks are the means around their 10% and 90% points. Its count includes its share of the bonds, so a formally empty shell has one too.", "What a shell has below the lowest energy that is counted, as in the 2s bands of N, O and F, is left out, so its count can be short.", "Energies are from the valence-band top, and states are counted down to −12 eV. A shell may have gaps between its marks, so its centre is a mean and needn't be a level. Weight in a distant band can pull a mark far out, and the centre too.", "The U lowers the filled states of the shell that it acts on and raises the empty ones, so these figures depend on its size.", "In reality the 5f states of Np are much changed by spin–orbit coupling and by correlation, which are left out, so their figures are only a rough guide.", "The shares of the highest filled and the lowest empty state are means over any states that are degenerate with them. Those within 0.3 eV can differ, since a flatter band nearby can outweigh that state.", "The rest of the states lies in shells that aren't named, such as most elements' outer s, or in no orbital, as between the atoms. Most metals' empty p shells aren't projected on, so their neighbours' counts and shares take in part of that weight.", "The d shell of Np is wide enough to take in part of the neighbours' states, so its weight in the filled states can be too high.", "The remaining notes are on the crystal's structure and ground state.", "The ground state's moments on neptunium are the spins alone, without the orbital moments that spin–orbit coupling brings. The real moments on neptunium, and their order, may be quite different, or they may vanish.", "The gap in r²SCAN+U may be too narrow, but a U on Mo or W can also open a gap in a crystal that is really a metal.", "r²SCAN+U can choose the wrong magnetic order, or give one to a crystal that really has none."], "caution": "The crystal's structure or ground state is in some doubt; see the notes after the results.", "structure": {"cell": {"a": 5.143, "c": 9.135}, "sites": [["Ni", "2c", "1/3", "2/3", 0.25], ["Np", "2d", "2/3", "1/3", 0.25], ["Mo", "2b", 0, 0, 0], ["O", "12i", -0.0037, 0.3218, 0.627]], "relaxed_in": "r²SCAN+U (U = 2.4 eV on Ni, 1 eV on Np and 2.7 eV on Mo)", "starting_structure": "a calculated one from the Alexandria database"}, "values": {"filled_shells": {"Ni 3d": {"electrons_per_atom": 8.2, "centre_eV": -3.6, "lower_mark_eV": -6.1, "upper_mark_eV": -1.8}, "Np 6d": {"electrons_per_atom": 1.6, "centre_eV": -4.98, "lower_mark_eV": -6.5, "upper_mark_eV": -2.3}, "Np 5f": {"electrons_per_atom": 3.6, "centre_eV": -2.54, "lower_mark_eV": -4.8, "upper_mark_eV": -1.1}, "Mo 4d": {"electrons_per_atom": 3.6, "centre_eV": -3.76, "lower_mark_eV": -6.3, "upper_mark_eV": -0.4}, "O 2p": {"electrons_per_atom": 4.7, "centre_eV": -3.74, "lower_mark_eV": -6.0, "upper_mark_eV": -1.7}}, "shares_within_0.3_eV_of_the_valence_band_top_percent": {"Mo 4d": 44, "O 2p": 35, "Np 5f": 11, "Ni 3d": 5, "Np 6d": 1, "the rest": 4}, "shares_within_0.3_eV_of_the_conduction_band_bottom_percent": {"Np 5f": 55, "Mo 4d": 32, "O 2p": 8, "Np 6d": 2, "Ni 3d": 1, "the rest": 2}, "shares_of_the_highest_filled_state_percent": {"Mo 4d": 42, "O 2p": 42, "Np 5f": 9, "Ni 3d": 3, "the rest": 5}, "shares_of_the_lowest_empty_state_percent": {"Np 5f": 62, "Mo 4d": 31, "O 2p": 4, "Ni 3d": 3, "the rest": 1}, "other_spins_edge_below_the_valence_band_top_eV": 0.91, "other_spins_edge_above_the_conduction_band_bottom_eV": 0.62, "top_and_bottom_have_opposite_spins": false}, "ground_state": {"method": "r²SCAN+U", "program": "dft", "energy_above_hull_meV_per_atom": 190, "magnetic_order": "ferrimagnetic"}, "notes_on_the_results": {"notes": ["The remaining notes are on the crystal's structure and ground state.", "The electrons with a U may settle in several states, and this is the lowest that a search found in this cell."]}, "run_times": {"this_property": ["r²SCAN+U single point with density of states (18 atoms, 196 k-points, 1,014-point k-mesh for the density of states, spin-polarised): 97 s on 16 vCPUs (Intel Xeon)."]}}